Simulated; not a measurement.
{"property": "binding of a point defect to a dislocation", "host": "AlP", "host_structure": "zinc-blende", "dislocation": "30° Shockley partial", "burgers_vector": "1/6⟨112⟩, 2.24 Å long", "line": "⟨110⟩", "glide_plane": "{111}", "core": "P core", "form": "glide set, with its core atoms paired along the line", "defect": "Ga in place of P", "series": ["Substitutes for P, and its vacancy, at the 30° Shockley partial (P core) in AlP, by defect", "Ga in place of P at the dislocations of AlP, by dislocation"], "definition": "The defect's energy in the perfect crystal less that at its best place found at the core, each over the same cell without it, so that a positive value means attraction. The defect is defined by the atoms added and removed, and may take any shape. The main value has the Fermi level at the middle of each method's own gap, and on each side the charge that HSE06 makes stable there, among those found. The cores' own bands keep their filling.", "cell": "A periodic cell of 576 atoms, 15.5 Å long along the line, has two straight dislocations of opposite sign, joined by a ribbon of intrinsic stacking fault. Each lies 19 Å from the nearest other, and the cell was strained to cancel its mean stress, except along the line. The two cores are chemically unlike, and can carry opposite charges, which shifts each one's electrostatic potential. One dislocation takes the defect.", "method": "Plane-wave PAW DFT in our DFT code, at 0 K, with no vibrations or spin–orbit coupling. Every run has a cutoff of 330 eV (the middle of its fade, and below the program's default for many elements) and Gaussian smearing of 0.01 eV. r²SCAN relaxed the structures, at its own lattice. The values in HSE06 and a dielectric-dependent r²SCAN hybrid (13.6% exact exchange, which is 1/ε∞ in r²SCAN) are single points on those. Each supercell's energy follows our DFT code's search for lower electronic states, magnetic ones included. The reference is a perfect supercell of 576 atoms with the same length along the line. Forces are under 0.02 eV/Å, at the k-point (¼, ¼, ¼). Charged cells have Kumagai and Oba's correction, with r²SCAN's static permittivity (a mean of 9.5), and the two cells are aligned by the potential at the atoms farthest from the cores. A charge counts only where our own test finds its carriers bound to the defect, and not spread through the cell or along a core. A carrier that only a hybrid's own relaxation would trap is missed.", "search": "At the core the learned potential PET-MAD made 62 relaxations, from unlike sites and from random leaps. At each charge of the main search another learned potential relaxed 42 starts. DFT relaxed 16 structures: the lowest of those and some sites picked for their strain or bonding, and at other charges its own lowest and some with a bond opened. The perfect crystal was searched likewise, with 23 in DFT.", "known_errors": "This kind of calculation missed its small check against measurements. In Si, r²SCAN binds neutral O 44% and neutral B 90% more strongly than measured, and neutral Au 53% more weakly, though measurements average over sites. A weaker check of sites, mostly against images of nitride alloys, passed with 9 of 10: in eight cases in GaN, AlN and diamond (four from one experiment) r²SCAN puts the solute on the observed side of the core, as its size alone would, and in GaN it picks the dislocation that gathers more Al, but not the one that gathers more Mg. Binding energies in other hosts, and the charge levels, are unchecked. In 15 repeats, a cell with 1.8 times the atoms changed r²SCAN's binding by 0.025 eV (3%) on average, and by up to 0.08 eV (20%) for a charged dopant in GaAs. In 5, a longer line changed it by 0.016 eV (1%) on average. In 29 random cases, two searches from different seeds, one twice as wide and neither with exchanges of atoms, gave main values within 0.05 eV in 25. For a vacancy and an interstitial in SiC they differed by 0.6 and 0.7 eV (19 and 66%). In 6 cases the energy at some charge differed by over 0.1 eV, so the other charges and the levels are less sure. On 67 bindings in 14 semiconductors, r²SCAN in VASP differed by 0.024 eV (2%) on average, and at most by 0.18 eV (43%), for Cu in InP. That leaves out five in which VASP ended in another spin state, and those in which it gave no value. In 58 tests of r²SCAN, PBEsol and RPBE on small cells, these settings gave forces within 0.5% of those at 600 eV with the default cores.", "doubts": ["Some of these results are doubtful; see the notes after them."], "charge": {"at_the_core": 0, "in_the_perfect_crystal": 0}, "binding_energy_eV": {"r²SCAN": 1.77, "HSE06": 1.82, "dielectric-dependent r²SCAN hybrid": 1.78}, "by_charge": {"+3": {"r²SCAN at the core": "not calculated", "r²SCAN in the perfect crystal": "3 Al + 3 P at 2.60–3.13 Å, 1.0 μB, and metastable, as freeing carriers to a band gains 0.31 eV"}, "+2": {"r²SCAN at the core": "changes the other dislocation's bonds, probably by passing carriers to it", "r²SCAN in the perfect crystal": "3 Al at 2.58 Å, 2.0 μB"}, "+1": {"r²SCAN at the core": "not calculated", "r²SCAN in the perfect crystal": "4 Al at 2.59 Å, 3.0 μB"}, "0": {"r²SCAN at the core": "2 P + 3 Al at 2.40–2.82 Å, 0.0 μB", "r²SCAN in the perfect crystal": "4 Al at 2.49–2.50 Å, 2.0 μB", "binding_eV": {"r²SCAN": 1.77, "HSE06": 1.82}}, "−1": {"r²SCAN at the core": "3 Al + 1 P at 2.41–2.57 Å, 1.0 μB", "r²SCAN in the perfect crystal": "4 Al at 2.41–2.43 Å, 1.0 μB", "binding_eV": {"r²SCAN": 1.88, "HSE06": 1.89}}, "−2": {"r²SCAN at the core": "3 Al + 1 P at 2.35–2.51 Å, 0.0 μB, but not stable while the clean core is neutral, so the core itself may hold these carriers", "r²SCAN in the perfect crystal": "4 Al at 2.35–2.36 Å, 0.0 μB"}}, "charge_levels": {"about": "Transitions between the charges that count, in eV above the perfect crystal's valence edge, so with no shallow, hydrogen-like ones. HSE06 has only the charges that r²SCAN makes stable, or nearly so, in or near its gap, at the core or in the crystal. The core's are given only within the window in which the clean core stays neutral, as judged by the clean array's bands and by opening a bond to trap two carriers.", "r²SCAN": {"crystal's_gap": 1.92, "in_the_perfect_crystal": {"+2/+1": 0.01, "+1/0": 0.75, "0/−1": 1.22, "−1/−2": 1.75}, "window": [1.04, 1.38], "at_the_core": {"0/−1": 1.11}, "binding_eV_with_the_Fermi_level_at_the_window's_ends": [1.77, 1.88]}, "HSE06": {"crystal's_gap": 2.28, "in_the_perfect_crystal": {"+2/+1": 0.32, "+1/0": 1.05, "0/−1": 1.49, "−1/−2": 2.01}, "window": [1.08, 1.72], "at_the_core": {"0/−1": 1.42}, "binding_eV_with_the_Fermi_level_at_the_window's_ends": [1.82, 1.89]}}, "structures_in_r²SCAN": {"about": "Of the main states. Atoms are given in Å from the guest, with z along the line, and at the core y normal to {111}. The crystal's nearest neighbours are 2.37 Å apart. A Löwdin charge depends on its basis, and suits only a comparison of the two places.", "clean_core": {"period_ang": 7.75, "in_7.75_ang_of_line": {"rings_of_3_4_5_or_7_atoms": {"5": 3}, "atoms_without_their_four_usual_neighbours": {"P bonded to 3 Al and 1 P": 2}}, "shortest_and_longest_bonds_ang": {"Al–P": [2.32, 2.46], "P–P": [2.28, 2.28]}, "least_and_greatest_bond_angle_deg": [90, 125]}, "at_the_core": {"ang_from_the_core's_middle": 1.0, "side": "the extra half-plane's (compressed)", "clean_site's_Voronoi_volume_percent_over_the_crystal's": 1.4, "clean_site's_neighbours": {"Al": 3, "P": 1}, "electron's_potential_energy_at_the_clean_site_over_the_far_atoms'_eV": -0.97, "nearest_atoms": "2 P + 3 Al at 2.40–2.82 Å", "ang_off_its_site": 0.43, "host_atoms_that_moved_over_0.3_bonds": 0, "Lowdin_charge_e": -0.24, "moment_added_to_the_cell_muB": 0.0, "atoms": ["Ga 0.00 0.00 0.00", "P 0.27 0.15 -2.38", "Al 0.14 -2.26 0.96", "Al 2.18 1.27 0.68", "Al -1.72 1.31 1.52", "P -2.77 0.31 -0.44", "Al -1.80 1.17 -2.45", "P 1.38 -3.04 -0.91", "Al 0.23 -2.17 -2.75", "P 3.40 0.34 -1.15", "Al -3.05 -2.09 -0.61", "P -2.06 -2.98 1.29", "Al 2.27 1.14 -3.10", "P 2.02 3.58 0.29", "P 3.19 0.36 2.68", "Al 3.51 -2.05 -1.05"]}, "in_the_perfect_crystal": {"nearest_atoms": "4 Al at 2.49–2.50 Å", "ang_off_its_site": 0.01, "host_atoms_that_moved_over_0.3_bonds": 0, "Lowdin_charge_e": -0.4, "moment_added_to_the_cell_muB": 2.0, "guest's_Hirshfeld_moment_muB": 0.65, "relaxation_volume_from_the_cell's_pressure_ang3": 8.4, "atoms": ["Ga 0.00 0.00 0.00", "Al -1.25 0.89 -1.96", "Al 2.39 0.72 0.02", "Al 0.12 -2.49 0.02", "Al -1.24 0.88 1.98", "P -0.02 0.02 -3.83", "P -2.19 -3.14 0.01", "P 2.24 3.12 0.01", "P -0.01 0.02 3.85", "P 1.16 -3.21 -1.96", "P 3.42 -0.02 -1.96", "P -3.43 0.01 -1.94", "P -1.14 3.24 -1.94", "P -3.43 0.01 1.96", "P -1.14 3.23 1.96", "P 1.17 -3.21 1.99", "P 3.42 -0.02 1.99"]}}, "notes_on_the_results": {"doubts": ["In r²SCAN the clean cell would itself take up charge at that Fermi level, so the neutral line isn't the true reference there."]}, "run_times": ["r²SCAN relaxation of the host alone in the dipole's cell, with a search for lower electronic states, in our DFT code (576 atoms): 26 s on one H100.", "a search of a defect's sites and shapes, with the learned potential PET-MAD, 2 runs (576 atoms): 270 to 373 s each on 16 vCPUs (AMD EPYC 9755).", "r²SCAN relaxation of the defect in the dipole's cell, with a search for lower electronic states, in our DFT code, 16 runs (576 atoms): 29 to 112 s each on one H100.", "relaxations with a learned potential, and not DFT, 10 runs (576 atoms): 4 to 8 s each on one shared H100.", "r²SCAN relaxation of the host after the guest has left, in the dipole's cell, with a search for lower electronic states, in our DFT code (576 atoms): 26 s on one H100.", "HSE06 single point of the defect in the dipole's cell, with a search for lower electronic states, in our DFT code, 3 runs (576 atoms): 47 to 52 s each on one H100.", "HSE06 single point of the host alone in the dipole's cell, with a search for lower electronic states, in our DFT code (576 atoms): 45 s on one H100.", "r²SCAN relaxation of carriers that the clean core traps, in the dipole's cell, with a search for lower electronic states, in our DFT code, 2 runs (576 atoms): 28 to 35 s each on one H100.", "HSE06 single point of carriers that the clean core traps, in the dipole's cell, with a search for lower electronic states, in our DFT code (576 atoms): 48 s on one H100.", "dielectric-dependent r²SCAN hybrid single point of the defect in the dipole's cell, with a search for lower electronic states, in our DFT code (576 atoms): 65 s on one H100.", "dielectric-dependent r²SCAN hybrid single point of the host alone in the dipole's cell, with a search for lower electronic states, in our DFT code (576 atoms): 65 s on one H100.", "r²SCAN relaxation of the host alone in the perfect supercell, with a search for lower electronic states, in our DFT code (576 atoms): 24 s on one H100.", "r²SCAN relaxation of the defect in the perfect supercell, with a search for lower electronic states, in our DFT code, 23 runs (576 atoms): 30 to 282 s each on one H100.", "HSE06 single point of the defect in the perfect supercell, with a search for lower electronic states, in our DFT code, 6 runs (576 atoms): 46 to 59 s each on one H100.", "HSE06 single point of the host alone in the perfect supercell, with a search for lower electronic states, in our DFT code (576 atoms): 44 s on one H100.", "dielectric-dependent r²SCAN hybrid single point of the defect in the perfect supercell, with a search for lower electronic states, in our DFT code (576 atoms): 69 s on one H100.", "dielectric-dependent r²SCAN hybrid single point of the host alone in the perfect supercell, with a search for lower electronic states, in our DFT code (576 atoms): 68 s on one H100."]}